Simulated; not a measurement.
{"formula": "Rb3Sb", "space_group": "P6_3/mmc", "property": "point defect", "of": {"defect": "Ge on Sb's site"}, "method": {"name": "r²SCAN+rVV10 supercell at one k-point, searched from several starting structures in PBEsol, corrected for its size, and set against HSE06's band edges", "program": "VASP 6.6.1, with our DFT code for the band edges and the permittivity, and pydefect 0.10.1 for the correction", "known_error": "Twenty-four acceptors' levels were 0.26 eV from measured ones on average, and mostly too deep; formation energies were 0.5 eV off for Schottky and Frenkel pairs, nearly all in halides, and a like calculation of neutral oxygen vacancies was 0.8 eV off."}, "notes": ["Charges from +3 to −1 were calculated, in a supercell of 48 atoms whose images lie 10.9 Å apart. There, at one mean-value k-point, away from Γ, VASP relaxed 16 defect structures with PBEsol, and then, with r²SCAN+rVV10, the best at each charge that the defect held. A relaxation stops, often at its first step in the second functional, once it is predicted to gain under 4 meV more in the first or 8 meV in the second, and that gain is counted. One that runs out of steps may have up to 50 meV left. The size correction (after Kumagai and Oba) uses a static permittivity of 9.8 to 15.9 by axis.", "Each charge's spin was chosen at a k-point that splits degenerate levels, and in PBEsol unless another came close there, so a higher one may be the true one. Only the nearest neighbours are listed, so longer bonds may be left out."], "caution": "Some of these results are doubtful; see the notes after them.", "values": {"stable_charges": null, "transition_levels": null, "formation_energy_with_fermi_level_at_valence_band_top_eV": null, "formation_energy_with_fermi_level_in_mid_gap_eV": null}, "structure": {"cell": {"a": 6.306, "c": 11.124}, "sites": [["Rb", "2b", 0, 0, 0.25], ["Rb", "4f", "1/3", "2/3", 0.5837], ["Sb", "2c", "1/3", "2/3", 0.25]], "relaxed_in": "r²SCAN+rVV10", "starting_structure": "a calculated one from the Materials Project"}, "ground_state": {"method": "r²SCAN+rVV10", "program": "our DFT code", "energy_above_hull_meV_per_atom": 0, "magnetic_order": "none"}, "notes_on_the_results": {"notes": ["The band edges are HSE06's, by our DFT code, 0.6 eV apart. Aligned by the mean electrostatic potential, HSE06's valence-band top lies 0.20 eV below r²SCAN+rVV10's, and its conduction-band bottom 0.05 eV above r²SCAN+rVV10's, whose gap is 0.40 eV with the supercell's settings. These values leave out spin–orbit coupling, which narrows the ground state's gap by 0.03 eV. Unless it is said below, a deep level stays put while those edges move, so its depth changes by that edge's shift.", "The defect's levels aren't settled, since at a charge of +3 the whole cell rearranged. Started from the same rearrangement, the perfect supercell gains nothing that matters in PBEsol, so the rearrangement is the defect's own, and reaches too far for this cell.", "The study goes on without counting those runs of the defect, so none of the numbers below is settled. As the Fermi level rises through the gap, the defect's charge goes from +1 to 0. (+1/0) lies 0.35 eV above the valence-band top and 0.30 eV below the conduction-band bottom.", "At a charge of 0, with one unpaired electron and 62% of the atoms' spin on one Ge, it has 11 Rb at 3.56 to 4.20 Å, where Sb had 11 Rb at 3.64 to 4.08 Å. At a charge of +1, with two unpaired electrons and 64% of the atoms' spin on one Ge, it has 11 Rb at 3.57 to 4.22 Å, where Sb had 11 Rb at 3.64 to 4.08 Å.", "Formation energy, not settled: 0.89 eV with the Fermi level in mid-gap (0.57 eV at the valence-band top and 0.92 eV at the conduction-band bottom), under the conditions of growth that favour the defect most, with chemical potentials, counted from the elements at 0 K, of −0.57 eV for Ge and −2.06 eV for Sb, in equilibrium with elemental Rb and solid RbGe from the Materials Project.", "At a charge of +3 and +1 at least one starting structure didn't settle, or rearranged the whole cell, and is left out.", "These further numbers aren't settled. Another state at a charge of +3 isn't counted, since the whole cell rearranged. If it is counted, then by r²SCAN+rVV10's own states, at +3, +1, 0 and −1, the uncounted state at a charge of +3 misses being stable by 0.67 eV.", "Another form of this crystal is 3 meV per atom lower, so this one may be unstable to a distortion that this supercell can't hold.", "The remaining notes are on the crystal's structure and ground state.", "In r²SCAN+rVV10, a gap as narrow as this crystal's is often half the real one, or less."]}, "run_times": {"this_property": ["Our DFT code, r²SCAN single point, 2 runs (8 atoms): 7 s (32 k-points) and 16 s (144 k-points) on 4 vCPUs (AMD EPYC).", "Our DFT code, r²SCAN single point with band energies, 2 runs (8 atoms, 75 k-points): 15 s (bands at 39 k-points) and 23 s (bands at 56 k-points) on 4 vCPUs (AMD EPYC).", "Our DFT code, HSE06 single point with band energies (8 atoms, 75 k-points, bands at 3 k-points): 1.8 min on 16 vCPUs (AMD EPYC).", "Our DFT code, r²SCAN single point with band energies (8 atoms, 75 k-points, bands at 4 k-points): 8 s on 4 vCPUs (AMD EPYC).", "Our DFT code, r²SCAN DFPT Γ-point phonons, permittivity and Born charges with their ground state (8 atoms, 144 k-points, further k-points of its own for the field's response): 70 s on 16 vCPUs (AMD EPYC).", "Our DFT code, r²SCAN DFPT Γ-point phonons with their ground state (8 atoms, 600 k-points): 84 s on 16 vCPUs (AMD EPYC).", "pydefect, finite-size charge corrections, 19 runs: 2 to 3 s each on 4 vCPUs, summing to 44 s.", "Its runs, timed or not, include those on the perfect crystal, and any on an element, but not those behind its hull of competing phases."]}}